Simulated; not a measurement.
{"formula": "Ti2Te3", "space_group": "P2_1/m", "property": "orbital make-up of the electronic states", "method": {"name": "r²SCAN+rVV10, with Löwdin's projections of the states", "program": "our DFT code", "known_error": "In our tests on 61 crystals, our DFT code and VASP agreed within 0.05 eV on a centre and 1 point on a share nine times in ten, but another choice of orbitals often changes a share by 10 to 60% of itself, and typically moves a centre by 0.1 eV, or by 0.3 for an early metal's d and 0.7 for a metal's p."}, "notes": ["Our DFT code projects the states on free atoms' orbitals, made orthogonal by Löwdin's method, and our own script averages over energy, so counts and shares are approximate.", "A shell's centre is the mean energy of the middle 80% of its filled states, over all its element's atoms, and its marks are the means around their 10% and 90% points. Its count includes its share of the bonds, so a formally empty shell has one too.", "Energies are from the Fermi level, and states are counted down to −17 eV. A shell may have gaps between its marks, so its centre is a mean and needn't be a level. Weight in a distant band can pull a mark far out, and the centre too.", "Densities of states are of both spins, and are converged to about 5%, except beside narrow peaks and in dips. Those at the Fermi level are averaged over about 0.1 eV, so beside a steep edge they take in its tail.", "The rest of the states lies in shells that aren't named, such as most elements' outer s, or in no orbital, as between the atoms. Most metals' empty p shells aren't projected on, so their neighbours' counts and shares take in part of that weight.", "These states are calculated without spin–orbit coupling, which would split Te 5p.", "The remaining notes are on the crystal's structure and ground state.", "r²SCAN+rVV10 can give a metal moments that are too large, or that the real one lacks, and can choose the wrong order."], "caution": "The crystal's structure or ground state is in some doubt; see the notes after the results.", "values": {"filled_shells": {"Ti 3d": {"electrons_per_atom": 2.9, "centre_eV": -2.01, "lower_mark_eV": -5.4, "upper_mark_eV": -0.3}, "Te 5s": {"electrons_per_atom": 1.8, "centre_eV": -11.54, "lower_mark_eV": -12.4, "upper_mark_eV": -9.1}, "Te 5p": {"electrons_per_atom": 4.5, "centre_eV": -3.19, "lower_mark_eV": -5.1, "upper_mark_eV": -1.6}}, "states_at_the_fermi_level_per_eV_per_atom": 0.44, "mean_states_per_eV_per_atom_in_ranges_from_the_fermi_level": {"−1.5 to 0 eV": 0.43, "−0.3 to 0 eV": 0.54, "0 to 0.3 eV": 0.42, "0 to 1.5 eV": 0.97}, "shares_at_the_fermi_level_percent": {"Ti 3d": 85, "Te 5p": 11, "Te 5s": 1, "the rest": 3}, "states_at_the_fermi_level_per_eV_per_atom_of_its_element": {"Ti 3d": 0.95, "Te 5s": 0.006, "Te 5p": 0.079}}, "structure": {"cell": {"a": 7.034, "b": 3.835, "c": 9.748, "beta": 103.43}, "sites": [["Ti", "2e", 0.1208, 0.25, 0.1474], ["Ti", "2e", 0.2971, 0.25, 0.5033], ["Te", "2e", 0.5214, 0.25, 0.3092], ["Te", "2e", 0.7429, 0.25, 0.0074], ["Te", "2e", 0.9709, 0.25, 0.656]], "relaxed_in": "r²SCAN+rVV10", "starting_structure": "a calculated one from the Open Quantum Materials Database"}, "ground_state": {"method": "r²SCAN+rVV10", "program": "our DFT code", "energy_above_hull_meV_per_atom": 0, "magnetic_order": "ferromagnetic", "kind_of_order_is_decided_in_this_method": false}, "notes_on_the_results": {"notes": ["Within 1.5 eV of the Fermi level the density of states, per eV and atom and averaged over about 0.1 eV, is highest (1.49) at +1.20 eV. Within 1.5 eV of the Fermi level it is lowest (0.31) at −1.15 eV.", "The remaining notes are on the crystal's structure and ground state.", "The magnetic order is undecided, since the lowest states are too close to rank with confidence."]}, "run_times": {"this_property": ["Our DFT code, r²SCAN+rVV10 single point with density of states (10 atoms, 180 k-points, 1,190-point k-mesh for the density of states, spin-polarised): 75 s on 16 vCPUs (AMD EPYC)."]}}